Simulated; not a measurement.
{"formula": "TiPd4Zn5", "space_group": "P4/mmm", "property": "magnetic ground state among collinear orders", "method": {"name": "r²SCAN", "program": "dft", "known_error": "On metals with no moment on V to Ni or in an f shell in our tests, it told rightly whether a magnet has a net moment or is an antiferromagnet in 4 of 7, gave moments to 7 of 18 that have no magnetic order, and made weak magnets' moments several times too large. Its competing phases and elements may have used any of our builds. Put on one zero, their energies agreed within 0.13 meV per atom in nine of ten, but about one magnetic run in fifty ended in another state."}, "notes": ["The moments are spins alone, and a site's is that within a sphere whose radius is about 0.4 of its atom's shortest bond.", "r²SCAN can give a metal moments that are too large, or that the real one lacks, and can choose the wrong order."], "caution": "Some of these results are doubtful; see the notes after them.", "structure": {"cell": {"a": 3.057, "c": 15.241}, "sites": [["Ti", "1a", 0, 0, 0], ["Pd", "2g", 0, 0, 0.2077], ["Pd", "2g", 0, 0, 0.4026], ["Zn", "1d", 0.5, 0.5, 0.5], ["Zn", "2h", 0.5, 0.5, 0.1117], ["Zn", "2h", 0.5, 0.5, 0.3043]], "relaxed_in": "r²SCAN", "starting_structure": "a calculated one from the Alexandria database"}, "values": {"magnetic_order": "antiferromagnetic", "kind_of_order_is_decided_in_this_method": false, "net_moment_μB_per_formula_unit": 0.0, "site_moments_μB": {"Ti": [0.74, -0.74]}, "list_of_orders": [{"order": "the ground state's order (spins opposed in none of the Ti–Ti pairs at 3.06 Å and all at 15.24 Å)", "energy_meV_per_magnetic_atom": -4.4}, {"order": "spins opposed in half of the Ti–Ti pairs at 3.06 Å and all at 15.24 Å", "energy_meV_per_magnetic_atom": -1.2}, {"order": "parallel spins", "energy_meV_per_magnetic_atom": 0}, {"order": "spins opposed in half of the Ti–Ti pairs at 3.06 Å and none at 15.24 Å", "energy_meV_per_magnetic_atom": 3.3}, {"order": "spins opposed in all of the Ti–Ti pairs at 3.06 Å and all at 15.24 Å", "energy_meV_per_magnetic_atom": 23}]}, "ground_state": {"method": "r²SCAN", "program": "dft", "energy_above_hull_meV_per_atom": 34}, "notes_on_the_results": {"notes": ["By their coarse meshes of k-points, the list's energies can be several meV off.", "In a separate calculation of its elastic constants at 0 K, a strain lowered the structure's energy, so it came out mechanically unstable. These values are for it undistorted.", "Started from a learned potential's guess instead, DFT relaxes the crystal into another form, with space group P4/mmm and 14.25 Å³ per atom, which is 3 meV per atom lower. That form is antiferromagnetic, with moments of up to 0.74 μB within atomic spheres.", "The magnetic order is undecided, since the lowest states are too close to rank with confidence. One of them has a net moment of 1.0 μB per formula unit, and the values are for another. Spins are parallel out to 13.67 Å, and opposed in all of the Ti–Ti pairs at 15.24 Å and in none at 15.29 Å. The spins form alternating (001) layers, 15.2 Å apart.", "This is the lowest state found from nine collinear starts. The list's distances and energies, per Ti, are from rougher runs with fewer k-points, on the structure relaxed from parallel spins. With the full k-points, and relaxed only where that promised a gain, this state lies 0.7 meV per Ti below parallel spins. Relaxing this order promised next to no gain, so its structure is the one to which the parallel start relaxed. The list leaves out further states, from +9.6 up."]}}